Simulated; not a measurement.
{"formula": "InBO2", "space_group": "P4_1", "property": "orbital make-up of the electronic states", "method": {"name": "r²SCAN, with Löwdin's projections of the states", "program": "our DFT code", "known_error": "In our tests on 61 crystals, our DFT code and VASP agreed within 0.05 eV on a centre and 1 point on a share nine times in ten, but another choice of orbitals often changes a share by 10 to 60% of itself, and typically moves a centre by 0.1 eV, or by 0.3 for an early metal's d and 0.7 for a metal's p."}, "notes": ["Our DFT code projects the states on free atoms' orbitals, made orthogonal by Löwdin's method, and our own script averages over energy, so counts and shares are approximate.", "A shell's centre is the mean energy of the middle 80% of its filled states, over all its element's atoms, and its marks are the means around their 10% and 90% points. Its count includes its share of the bonds, so a formally empty shell has one too.", "What a shell has below the lowest energy that is counted, as in the 2s bands of N, O and F, is left out, so its count can be short.", "Energies are from the valence-band top, and states are counted down to −12 eV, or −17 for In 5s. A shell may have gaps between its marks, so its centre is a mean and needn't be a level. Weight in a distant band can pull a mark far out, and the centre too.", "The shares of the highest filled and the lowest empty state are means over any states that are degenerate with them. Those within 0.3 eV can differ, since a flatter band nearby can outweigh that state.", "The rest of the states lies in shells that aren't named, such as most elements' outer s, or in no orbital, as between the atoms.", "These states are calculated without spin–orbit coupling, which would split In 5p.", "The remaining notes are on the crystal's structure and ground state.", "The gap of an oxide of Zn, Cd, In or tetravalent Sn in r²SCAN is often half the real one."], "caution": "The crystal's structure or ground state is in some doubt; see the notes after the results.", "structure": {"cell": {"a": 7.296, "c": 9.144}, "sites": [["In", "4a", -0.0103, 0.252, 0], ["In", "4a", 0.2304, 0.2884, 0.336], ["B", "4a", 0.1357, 0.4655, 0.7729], ["B", "4a", 0.394, 0.5399, 0.6053], ["O", "4a", 0.0436, 0.5437, 0.3105], ["O", "4a", 0.1957, 0.5049, 0.6336], ["O", "4a", 0.2628, 0.427, 0.8813], ["O", "4a", 0.4311, 0.4919, 0.4537]], "relaxed_in": "r²SCAN", "starting_structure": "a calculated one from the Alexandria database"}, "values": {"filled_shells": {"In 5s": {"electrons_per_atom": 1.6, "centre_eV": -2.6, "lower_mark_eV": -6.5, "upper_mark_eV": -0.3}, "In 5p": {"electrons_per_atom": 0.8, "centre_eV": -3.15, "lower_mark_eV": -6.5, "upper_mark_eV": -0.8}, "B 2p": {"electrons_per_atom": 1.1, "centre_eV": -7.19, "lower_mark_eV": -9.4, "upper_mark_eV": -4.2}, "O 2p": {"electrons_per_atom": 4.9, "centre_eV": -5.08, "lower_mark_eV": -9.1, "upper_mark_eV": -2.6}}, "shares_within_0.3_eV_of_the_valence_band_top_percent": {"In 5s": 67, "O 2p": 19, "In 5p": 10, "B 2p": 1, "the rest": 2}, "shares_within_0.3_eV_of_the_conduction_band_bottom_percent": {"In 5p": 82, "O 2p": 8, "In 5s": 3, "B 2p": 1, "the rest": 6}, "shares_of_the_highest_filled_state_percent": {"In 5s": 69, "O 2p": 18, "In 5p": 8, "B 2p": 2, "the rest": 3}, "shares_of_the_lowest_empty_state_percent": {"In 5p": 81, "O 2p": 10, "In 5s": 1, "B 2p": 1, "the rest": 7}}, "ground_state": {"method": "r²SCAN", "program": "our DFT code", "energy_above_hull_meV_per_atom": 76, "magnetic_order": "none"}, "notes_on_the_results": {"notes": ["The remaining notes are on the crystal's structure and ground state.", "The crystal's relaxation moved far from the starting structure."]}, "run_times": {"this_property": ["Our DFT code, r²SCAN single point with density of states (32 atoms, 48 k-points, 384-point k-mesh for the density of states): 96 s on 16 vCPUs (AMD EPYC)."]}}